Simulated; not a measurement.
{"formula": "LiScZrS4", "space_group": "Imma", "property": "band gap", "method": {"name": "HSE06, without phonons or spin–orbit coupling, but for the values that name the coupling", "program": "dft", "known_error": "In our tests on 150 semiconductors to which it gave 1 to 4 eV, HSE06 missed the measured gap by 0.3 eV on average, and was up to about 1 eV too narrow in ionic ones."}, "structure": {"cell": {"a": 7.52, "b": 7.513, "c": 10.626}, "sites": [["Li", "4e", 0, 0.25, 0.6188], ["Sc", "4a", 0, 0, 0], ["Zr", "4c", 0.25, 0.25, 0.25], ["S", "8h", 0, 0.0145, 0.2448], ["S", "8i", 0.2347, 0.25, 0.0096]], "relaxed_in": "r²SCAN", "starting_structure": "a calculated one from the Alexandria database"}, "values": {"band_gap_eV": 1.95, "gap_type": "direct", "valence_top_at": "Γ", "conduction_bottom_at": "Γ", "least_direct_gap_eV": 1.95, "band_gap_with_spin_orbit_eV": 1.91}, "ground_state": {"method": "r²SCAN", "program": "dft", "energy_above_hull_meV_per_atom": 0, "band_gap_eV": 1.4, "magnetic_order": "none"}, "notes_on_the_results": {"notes": ["The gap with spin–orbit coupling is HSE06's, less the 0.04 eV that the coupling takes from the gap in r²SCAN on this structure."]}, "run_times": {"this_property": ["HSE06 single point with band energies (14 atoms, 48 k-points, bands at 1 k-point): 14 s on 16 vCPUs (AMD EPYC).", "r²SCAN+SOC single point with band energies (14 atoms, 3×3×3 k-mesh, with a search for the band edges over many further k-points): 15 s on 16 vCPUs (Intel Xeon).", "Together these used 7.7 vCPU-minutes.", "Of these, the runs added for a study of the band edges with spin–orbit coupling (methods run: r²SCAN+SOC) used 4.0 vCPU-minutes.", "A calculation may also rest on runs that weren't added for it."]}}